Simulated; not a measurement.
{"formula": "SrMnOSe", "space_group": "P2_1/m", "property": "relaxed structure and formation energy", "method": {"name": "r²SCAN", "program": "dft", "known_error": "On compounds other than oxides and halides in our tests, it missed measured formation enthalpies by 0.06 eV per atom and volumes by 1.6% on average. Its competing phases and elements may have used any of our builds. Put on one zero, their energies agreed within 0.13 meV per atom in nine of ten, but about one magnetic run in fifty ended in another state."}, "notes": ["A learned potential took the relaxation's first steps, and DFT finished it. No distortion of lower symmetry was looked for, except any that an order of spins or orbitals brings, so the crystal may be unstable against one.", "The hull is built from a list of measured and predicted phases of these elements, in the same method. Most of those were relaxed by a learned potential and then loosely by DFT, which in a few left the potential's cell as it was.", "In our tests the cohesive energies of 22 transition metals missed by 0.4 eV per atom on average, and a compound carries its elements' errors in proportion.", "Our list of phases has no other structure of this formula, so none was compared.", "r²SCAN can choose the wrong magnetic order, or give one to a crystal that really has none."], "caution": "Some of these results are doubtful; see the notes after them.", "structure": {"cell": {"a": 6.951, "b": 4.144, "c": 7.058, "beta": 118.63}, "sites": [["Sr", "2e", 0.1257, 0.25, 0.3666], ["Mn", "2e", 0.5602, 0.25, 0.1704], ["O", "2e", 0.8167, 0.25, 0.4401], ["Se", "2e", 0.6797, 0.25, 0.8797]], "relaxed_in": "r²SCAN", "before_relaxation": {"source": "a calculated one from the Open Quantum Materials Database", "space_group": "P4/nmm", "origin_choice": 2, "cell": {"a": 4.685, "c": 7.754}, "sites": [["Sr", "2a", 0.75, 0.25, 0], ["Mn", "2c", 0.25, 0.25, 0.3609], ["O", "2c", 0.25, 0.25, 0.1085], ["Se", "2c", 0.25, 0.25, 0.6822]]}}, "values": {"formation_energy_eV_per_atom": -2.073, "energy_above_hull_meV_per_atom": 70, "cohesive_energy_eV_per_atom": 4.67, "band_gap_eV": 2.05, "gap_is_direct": true, "least_direct_gap_eV": 2.05, "density_g_per_cm3": 4.42, "volume_Å3_per_atom": 22.31, "magnetic_order": "antiferromagnetic", "kind_of_order_is_decided_in_this_method": true, "net_moment_μB_per_formula_unit": 0.0, "dimensions_of_bonding": 3, "is_polar": false, "nearest_neighbours_Å": {"Mn–O": 1.88, "Sr–O": 2.41, "Mn–Se": 2.56}, "neighbours": {"Sr": "3 O (2 at 2.41 and 1 at 2.44 Å) and 3 Se (1 at 3.35 and 2 at 3.38 Å) [distorted SrO₃Se₃ trigonal prism; 1 more Se at 3.82 Å]", "Mn": "1 O at 1.88 Å, 3 Se (1 at 2.56 and 2 at 2.58 Å) and 2 Mn at 2.97 Å [MnOSe₃ tetrahedron]", "O": "1 Mn at 1.88 Å and 3 Sr (2 at 2.41 and 1 at 2.44 Å)", "Se": "3 Mn (1 at 2.56 and 2 at 2.58 Å) and 3 Sr (1 at 3.35 and 2 at 3.38 Å)"}, "shortest_distances_of_other_pairs_Å": {"Sr–Mn": 3.49, "Sr–Sr": 3.75}, "lowest_mixture_of_other_formulas": [{"formula": "SrSe", "space_group": "Fm-3m", "share_of_atoms": 0.5, "formation_energy_eV_per_atom": -2.376, "structure_is_from": "the Materials Project"}, {"formula": "MnO", "space_group": "I-4m2", "share_of_atoms": 0.5, "formation_energy_eV_per_atom": -1.911, "structure_is_from": "our own calculations"}], "energy_above_that_mixture_meV_per_atom": 70}, "notes_on_the_results": {"notes": ["The crystal's relaxation began in space group P4/nmm with 8 atoms in the primitive cell, and didn't keep that symmetry.", "Through its 3 O and 3 Se, Sr shares edges with 6 Sr and 2 Mn, and corners with 8 Mn. Through its 1 O and 3 Se, Mn shares edges with 2 Sr and 2 Mn, and corners with 8 Sr and 2 Mn (Mn–Se–Mn 107°).", "The formation energy is relative to fcc Sr (ferromagnetic in r²SCAN, unlike the real metal; the moments lower that metal by about 8 meV per Sr atom), antiferromagnetic δ-Mn (lower in r²SCAN than its usual form), O₂ molecules and trigonal Se.", "The MnO in the mixture lies 37 meV per atom below its usual form, which is in space group Fm-3m (COD 9006658).", "The pattern of the opposed spins is in doubt, since the order that was lowest in rougher runs seems to lack a change of structure by which the ground state gained.", "The band gap is direct, at Γ.", "Without a U, the gap in r²SCAN of a compound with moments on an open d shell can be several times too narrow."]}, "run_times": {"relaxation_and_ground_state": ["The learned potential PET-OMat, first guess at the structure, which DFT may not use (8 atoms): 11 s on 4 vCPUs (AMD EPYC).", "r²SCAN single point, 22 runs (spin-polarised): from 6 s (8 atoms, 75 k-points, light settings) to 22 s (8 atoms, 216 k-points) on 4 vCPUs (AMD EPYC), summing to 4.8 min.", "r²SCAN single point, 12 runs (spin-polarised): from 7 s (16 atoms, 144 k-points, light settings) to 21 s (16 atoms, 135 k-points) on 16 vCPUs (AMD EPYC), summing to 2.4 min.", "r²SCAN relaxation, 4 runs (8 atoms, spin-polarised): from 13 s (75 k-points, 4 steps) to 20 s (36 k-points, 9 steps) on 4 vCPUs (AMD EPYC), summing to 64 s.", "r²SCAN relaxation, 9 runs (16 atoms, spin-polarised): from 7 s (54 k-points, 2 steps) to 23 s (45 k-points, 18 steps) on 16 vCPUs (AMD EPYC), summing to 2.0 min.", "r²SCAN single point with band energies, 2 runs (8 atoms, 210 k-points, spin-polarised): 13 s (bands at 27 k-points) and 20 s (bands at 115 k-points) on 16 vCPUs (AMD EPYC).", "Together these used 1.7 vCPU-hours."]}}